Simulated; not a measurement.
{"formula": "Ni14SiP", "space_group": "P4/mmm", "property": "Bader charges", "method": {"name": "r²SCAN, with Bader's analysis of the density", "program": "our DFT code", "known_error": "In our tests on over 100 crystals, our DFT code's and VASP's mean charges of an element differed by 0.01 e in the median, and by about 0.3 e at most, in perchlorates, where our DFT code's match a calculation with all the electrons."}, "notes": ["A Bader charge is not an oxidation state: in a salt it's usually smaller, and in an alloy it also counts how the atoms share the space.", "Our own script averages the atoms' charges, and gives any maximum of the density on a bond between two like atoms of a non-metal or metalloid to those atoms.", "Electrons between the atoms, as in an electride, count as an atom's unless the density has a maximum there.", "The remaining notes are on the crystal's structure and ground state.", "r²SCAN can give a metal moments that are too large, or that the real one lacks, and can choose the wrong order."], "values": {"mean_charges_e": {"Ni": 0.0, "Si": 0.41, "P": -0.37}, "mean_basin_volumes_Å3": {"Ni": 10.3, "Si": 10.8, "P": 12.7}}, "structure": {"cell": {"a": 4.935, "c": 6.873}, "sites": [["Ni", "1a", 0, 0, 0], ["Ni", "1c", 0.5, 0.5, 0], ["Ni", "2e", 0, 0.5, 0.5], ["Ni", "2f", 0, 0.5, 0], ["Ni", "8r", 0.2508, 0.2508, 0.2536], ["Si", "1b", 0, 0, 0.5], ["P", "1d", 0.5, 0.5, 0.5]], "relaxed_in": "r²SCAN", "starting_structure": "a calculated one from the Alexandria database"}, "ground_state": {"method": "r²SCAN", "program": "our DFT code", "energy_above_hull_meV_per_atom": 77, "magnetic_order": "ferromagnetic"}, "run_times": {"this_property": ["Our DFT code, r²SCAN single point with Bader charges (16 atoms, 1,280 k-points, spin-polarised): 2.0 min on 16 vCPUs (Intel Xeon)."]}}